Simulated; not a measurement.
{"formula": "Y2MnPt4Ga3", "space_group": "P-4m2", "property": "Bader charges", "method": {"name": "r²SCAN, with Bader's analysis of the density", "program": "our DFT code", "known_error": "In our tests on over 100 crystals, our DFT code's and VASP's mean charges of an element differed by 0.01 e in the median, and by about 0.3 e at most, in perchlorates, where our DFT code's match a calculation with all the electrons."}, "notes": ["Sites are numbered by element in the order of the structure's list, and are given only where an element's atoms differ by 0.05 e or more.", "A Bader charge is not an oxidation state: in a salt it's usually smaller, and in an alloy it also counts how the atoms share the space.", "Our own script averages the atoms' charges, and gives any maximum of the density on a bond between two like atoms of a non-metal or metalloid to those atoms.", "Electrons between the atoms, as in an electride, count as an atom's unless the density has a maximum there.", "The values leave out spin–orbit coupling.", "The remaining notes are on the crystal's structure and ground state.", "r²SCAN can give a metal moments that are too large, or that the real one lacks, and can choose the wrong order."], "structure": {"cell": {"a": 4.073, "c": 11.032}, "sites": [["Y", "2g", 0, 0.5, 0.2513], ["Mn", "1a", 0, 0, 0], ["Pt", "1c", 0.5, 0.5, 0.5], ["Pt", "1d", 0, 0, 0.5], ["Pt", "2g", 0, 0.5, 0.8554], ["Ga", "1b", 0.5, 0.5, 0], ["Ga", "2g", 0, 0.5, 0.6334]], "relaxed_in": "r²SCAN", "starting_structure": "a calculated one from the Alexandria database"}, "values": {"mean_charges_e": {"Y": 1.85, "Mn": 0.77, "Pt": -1.39, "Ga": 0.37}, "charges_of_unlike_sites_e": {"Pt1": -0.97, "Pt2": -0.97, "Pt3": -1.82, "Ga1": 0.33, "Ga2": 0.38}, "mean_basin_volumes_Å3": {"Y": 15.4, "Mn": 12.6, "Pt": 24.3, "Ga": 14.1}}, "ground_state": {"method": "r²SCAN", "program": "our DFT code", "energy_above_hull_meV_per_atom": 42, "magnetic_order": "antiferromagnetic"}, "run_times": {"this_property": ["Our DFT code, r²SCAN single point with Bader charges (20 atoms, 243 k-points, spin-polarised): 52 s on 16 vCPUs (AMD EPYC)."]}}